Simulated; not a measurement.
{"formula": "Zn2AlO2N", "space_group": "Cmc2_1", "property": "lattice thermal conductivity", "of": {"temperature_K": 600}, "method": {"name": "the phonons' Boltzmann equation with three-phonon, four-phonon and isotope scattering, and wave-like tunnelling between branches, on forces from r²SCAN", "program": "The DFT code, phono3py 4.13 and FourPhonon 1.3, with our own scripts for the force constants", "known_error": "In our test of r²SCAN near 300 K on 44 crystals that are bonded in three dimensions, it lay typically 13% above single crystals' measured values and 50% above polycrystals', and one in ten was off by a factor of 2."}, "notes": ["The crystal is taken as perfectly ordered, and any mixing of its elements on one kind of site, as in a solid solution, would usually lower the conductivity, and greatly if their masses differ widely.", "The conductivity is a mean over directions, for the perfect lattice as it is at 0 K, whether or not that survives to this temperature.", "The force constants were fitted to the forces in 118 randomly displaced supercells, with Born charges found by perturbation theory with r²SCAN.", "The strongest bonds set the cubic forces' share, which says little of a loosely held atom.", "The carriers' medians are weighted by the heat that each mode carries, and that of the free path needn't be the product of the other two. These medians follow whichever modes still carry the heat, so more scattering can raise them.", "Branches are counted from the lowest at each wavevector.", "The phonons' mesh has 810 wavevectors, and a listed mode's share of the heat is that of all its equivalent wavevectors together. The modes nearest Γ also stand for the longer waves that the mesh misses, so their shares, and those of the lowest frequencies, depend on the mesh.", "Tunnelling between branches is in the conductivity, and is left out of the shares of the heat and of the medians.", "The grains' walls are taken to scatter every phonon. The values by axis within one grain have the bulk crystal's tunnelling.", "Wavevectors q are in the reciprocal axes of the conventional cell.", "The remaining notes are on the crystal's structure and ground state.", "The gap of an oxide of Zn, Cd, In or tetravalent Sn in r²SCAN is often half the real one."], "structure": {"cell": {"a": 9.463, "b": 5.531, "c": 5.169}, "sites": [["Zn", "8b", 0.1594, 0.1751, 0], ["Al", "4a", 0, 0.3406, 0.4963], ["O", "8b", 0.1551, 0.1761, 0.6045], ["N", "4a", 0, 0.3548, 0.1405]], "relaxed_in": "r²SCAN", "starting_structure": "a calculated one from the Alexandria database"}, "values": {"conductivity_W_per_m_K": 11, "conductivity_by_axis_W_per_m_K": {"a": 10, "b": 12, "c": 12}, "isotopically_pure_conductivity_W_per_m_K": 11, "conductivity_in_100_nm_grains_W_per_m_K": 5.9, "conductivity_by_axis_within_one_100_nm_grain_W_per_m_K": {"a": 5.3, "b": 6.1, "c": 6.3}, "frequency_below_which_heat_is_carried_in_100_nm_grains_cm-1": {"50%": 87, "90%": 188}, "percent_of_heat_by_the_lowest_three_branches_in_100_nm_grains": 75, "lattice_thermal_diffusivity_mm2_per_s": 3.3, "isochoric_heat_capacity_MJ_per_m3_K": 3.36, "heat_carriers": {"median_free_path_nm": 93, "median_speed_km_per_s": 3.3, "median_lifetime_ps": 22, "percent_of_heat_capacity_that_carries_half_the_heat": 0.44}, "frequency_below_which_heat_is_carried_cm-1": {"50%": 68, "90%": 133}, "percent_of_heat_by_frequency_cm-1": {"0 to 40": 22, "40 to 60": 23, "60 to 80": 18, "80 to 100": 14, "100 to 120": 9, "120 to 140": 4, "140 to 160": 2, "160 to 180": 1, "180 to 200": 1, "over 200": 4}, "percent_of_heat_by_branch": {"1": 33, "2": 30, "3": 24, "4": 2, "5": 1, "6": 2, "7 to 36": 8}, "modes_that_carry_the_most_heat": [{"branch": 3, "at": "q = (0, 1/9, 0)", "equivalent_wavevectors": 2, "frequency_cm-1": 49, "speed_km_per_s": 7.2, "lifetime_ps": 47, "percent_of_heat": 2.9}, {"branch": 2, "at": "q = (0, 0, 1/9)", "equivalent_wavevectors": 2, "frequency_cm-1": 24, "speed_km_per_s": 3.3, "lifetime_ps": 200, "percent_of_heat": 2.9}, {"branch": 3, "at": "q = (0, 1/9, 1/9)", "equivalent_wavevectors": 4, "frequency_cm-1": 68, "speed_km_per_s": 6.7, "lifetime_ps": 27, "percent_of_heat": 2.7}, {"branch": 1, "at": "q = (0, 1/9, 0)", "equivalent_wavevectors": 2, "frequency_cm-1": 23, "speed_km_per_s": 3.3, "lifetime_ps": 200, "percent_of_heat": 2.6}, {"branch": 3, "at": "q = (1/5, 0, 0)", "equivalent_wavevectors": 2, "frequency_cm-1": 51, "speed_km_per_s": 7.0, "lifetime_ps": 40, "percent_of_heat": 2.6}, {"branch": 3, "at": "q = (1/5, 1/9, 1/9)", "equivalent_wavevectors": 8, "frequency_cm-1": 83, "speed_km_per_s": 6.5, "lifetime_ps": 15, "percent_of_heat": 2.5}, {"branch": 2, "at": "q = (1/5, 0, 0)", "equivalent_wavevectors": 2, "frequency_cm-1": 24, "speed_km_per_s": 3.4, "lifetime_ps": 160, "percent_of_heat": 2.4}, {"branch": 1, "at": "q = (1/5, 0, 1/9)", "equivalent_wavevectors": 4, "frequency_cm-1": 34, "speed_km_per_s": 3.3, "lifetime_ps": 88, "percent_of_heat": 2.2}], "heat_capacity_weighted_anharmonic_linewidth_percent_of_frequency": 2.3, "cubic_forces_at_classical_thermal_displacements_percent_of_harmonic": 24, "four_phonon_percent_of_heat_carrying_phonons_scattering": 13, "tunnelling_percent_of_conductivity": 3}, "ground_state": {"method": "r²SCAN", "program": "dft", "energy_above_hull_meV_per_atom": 10, "magnetic_order": "none"}, "notes_on_the_results": {"notes": ["The conductivity would be 15% higher without four-phonon scattering, and unchanged in the relaxation-time approximation.", "Our own correction for the longest sound waves, which phono3py's mesh samples poorly, gives 16% of the conductivity.", "Tunnelling isn't calculated again for the mean values without four-phonon scattering, with one isotope of each element and in grains, but is held at 0.34 W/(m K).", "By the fitted force constants, the lowest optical mode at Γ is 116 cm⁻¹, moving the atoms mostly along a, with 84% of its kinetic energy on Zn; and the lowest mode of the waves that double the cell, at q = (0, 0, 1/2), is 90 cm⁻¹, moving the atoms mostly along a, with 75% of its kinetic energy on Zn and 11% on O.", "A separate calculation of its harmonic spectrum, by frozen waves, found no imaginary mode at its own wavevectors."]}, "run_times": {"this_property": ["Drawing of randomly displaced supercells: 3 s on 4 vCPUs (AMD EPYC).", "r²SCAN single point, 122 runs: from 7 s (36 atoms, 9 k-points) to 59 s (60 atoms, 16 k-points) on 4 vCPUs, summing to 36 min.", "r²SCAN DFPT permittivity and Born charges with their ground state (12 atoms, 120 k-points, further k-points of its own for the field's response): 18 s on 16 vCPUs (AMD EPYC).", "phono3py and FourPhonon, phonon Boltzmann transport with three-phonon scattering and randomly sampled four-phonon processes, after a fit of force constants to given forces (12 atoms, 810 three-phonon q-points): 3.2 min on 16 vCPUs (AMD EPYC).", "Together these used 3.3 vCPU-hours."]}}